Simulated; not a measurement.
{"formula": "KLiNbBr6", "space_group": "C2/c", "property": "Bader charges", "method": {"name": "r²SCAN+rVV10, with Bader's analysis of the density", "program": "our DFT code", "known_error": "In our tests on over 100 crystals, our DFT code's and VASP's mean charges of an element differed by 0.01 e in the median, and by about 0.3 e at most, in perchlorates, where our DFT code's match a calculation with all the electrons."}, "notes": ["A Bader charge is not an oxidation state: in a salt it's usually smaller, and in an alloy it also counts how the atoms share the space.", "Our own script averages the atoms' charges, and gives any maximum of the density on a bond between two like atoms of a non-metal or metalloid to those atoms.", "The remaining notes are on the crystal's structure and ground state.", "Without a U, the gap in r²SCAN+rVV10 of a compound with moments on an open d shell can be several times too narrow.", "r²SCAN+rVV10 can choose the wrong magnetic order, or give one to a crystal that really has none."], "caution": "The crystal's structure or ground state is in some doubt; see the notes after the results.", "structure": {"cell": {"a": 6.913, "b": 11.857, "c": 13.739, "beta": 90.38}, "sites": [["K", "4a", 0, 0, 0], ["Li", "4e", 0, 0.3247, 0.25], ["Nb", "4e", 0, 0.6642, 0.25], ["Br", "8f", 0.1294, 0.4975, 0.8578], ["Br", "8f", 0.1755, 0.191, 0.8586], ["Br", "8f", 0.1984, 0.1819, 0.3607]], "relaxed_in": "r²SCAN+rVV10", "starting_structure": "a calculated one from the Alexandria database"}, "values": {"mean_charges_e": {"K": 0.86, "Li": 0.91, "Nb": 1.99, "Br": -0.63}, "mean_basin_volumes_Å3": {"K": 21.9, "Li": 3.8, "Nb": 13.4, "Br": 39.6}}, "ground_state": {"method": "r²SCAN+rVV10", "program": "our DFT code", "energy_above_hull_meV_per_atom": 47, "magnetic_order": "ferromagnetic", "kind_of_order_is_decided_in_this_method": false}, "notes_on_the_results": {"notes": ["The remaining notes are on the crystal's structure and ground state.", "The crystal's relaxation began in space group P-31c with 18 atoms in the primitive cell, and didn't keep that symmetry.", "The magnetic order is undecided, since the lowest states are too close to rank with confidence."]}, "run_times": {"this_property": ["Our DFT code, r²SCAN+rVV10 single point with Bader charges (36 atoms, 48 k-points, spin-polarised): 2.6 min on 16 vCPUs (Intel Xeon)."]}}